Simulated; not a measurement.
{"formula": "GdTe", "space_group": "Fm-3m", "property": "shifts of the vibrations at Γ with pressure", "method": {"name": "harmonic modes at Γ, from force constants by displacements in r²SCAN+rVV10, in cells with 2% less and more volume, with the shape and atoms relaxed, in the same magnetic order", "program": "The DFT code, with our own scripts for the modes and their slopes", "known_error": "In our only test on a metal, Sb, the slope was nearly twice the measured one, while in 14 insulators without moments, half of 62 measured slopes, all under 10 cm⁻¹ per GPa, were met within 0.4."}, "notes": ["A Grüneisen parameter is −d ln ν/d ln V, and a slope is that times the frequency over the bulk modulus, both at zero pressure and 0 K.", "In our tests, two codes' Grüneisen parameters differed by up to 0.15 for lines above 170 cm⁻¹, and mostly by up to 0.4 for those from 90 to 150, and none under 90 was compared. For a line near 90 cm⁻¹ that pressure softens fast, they were −5.9 and −4.4.", "In our tests on 20 non-magnetic metals in r²SCAN, 1.5 times the k-points along each axis changed the highest line's Grüneisen parameter by 3% or less in 18, and by 10 and 14% in the other two.", "The magnetic order lowers the symmetry, and so splits some lines. Their means are given.", "The k-points can move a metal's low modes far: in our tests a denser mesh raised one by half in one metal, and made a large imaginary one real in another.", "The values leave out spin–orbit coupling.", "The remaining notes are on the crystal's structure and ground state.", "A real form can lie above another if it is made at high pressure or temperature. DFT can also misrank two forms, as r²SCAN puts rutile above anatase, and hcp Co above bcc."], "caution": "Some of these results are doubtful; see the notes after them.", "structure": {"cell": {"a": 6.193}, "sites": [["Gd", "4a", 0, 0, 0], ["Te", "4b", 0.5, 0.5, 0.5]], "relaxed_in": "r²SCAN+rVV10", "starting_structure": "a calculated one from the Materials Project"}, "values": {"highest_mode_slope_cm-1_per_GPa": 4.4, "highest_mode_gruneisen_parameter": 1.9, "least_gruneisen_parameter_of_modes_from_50_cm-1": 1.9, "modes": [{"frequency_cm-1": 155, "symmetry": "T1u", "allowed_in": "infrared", "gruneisen_parameter": 1.9, "slope_cm-1_per_GPa": 4.4, "kinetic_energy_and_motion": "Te 55%, Gd 45%"}], "bulk_modulus_GPa": 65}, "ground_state": {"method": "r²SCAN+rVV10", "program": "dft", "energy_above_hull_meV_per_atom": 40, "magnetic_order": "antiferromagnetic"}, "notes_on_the_results": {"notes": ["If it's really a metal, free electrons largely hide the infrared lines.", "A separate calculation of its harmonic spectrum, by frozen waves, found no imaginary mode at its own wavevectors.", "The remaining notes are on the crystal's structure and ground state.", "The crystal lies 40 meV per atom above another structure of this formula, one from the Materials Project in space group P-6m2.", "In its magnetic order, a distortion strains the crystal by up to 0.3%, which is averaged out in the structure that is given.", "r²SCAN+rVV10 can choose the wrong magnetic order in a metal."]}, "run_times": {"this_property": ["r²SCAN+rVV10 relaxation in a fixed cell, 7 runs (4 atoms, 2,048 k-points, spin-polarised, 1 step): 12 to 15 s each on 16 vCPUs (AMD EPYC), summing to 96 s.", "r²SCAN+rVV10 finite-difference Γ-point phonons with their ground state, 3 runs (4 atoms, 1,728 k-points, spin-polarised): 3.3 to 16 min each on 16 vCPUs (Intel Xeon), summing to 26 min.", "Together these used 7.3 vCPU-hours."]}}